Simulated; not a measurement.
{"formula": "CrW2TeO12", "space_group": "P1", "property": "effective masses", "method": {"name": "r²SCAN without spin–orbit coupling or phonons, as the bare bands' conductivity masses, averaged over each edge's carriers at 300 K", "program": "The DFT code and BoltzTraP2 26.3.1"}, "notes": ["A carrier's mass is the harmonic mean over directions.", "The distance to the next band is the least at one k-point, among the states within 0.1 eV of the edge.", "Spin–orbit coupling on its heavy atoms can change the masses markedly.", "The calculated cell is nearly 2 copies of a smaller one. That folds the bands, so the next band can be the same one, brought from another wavevector.", "The remaining notes are on the crystal's structure and ground state.", "The gap in r²SCAN is typically 20 to 30% too narrow, by our tests."], "caution": "Some of these results are doubtful; see the notes after them.", "structure": {"cell": {"a": 5.054, "b": 5.268, "c": 7.286, "alpha": 92.97, "beta": 89.99, "gamma": 90.06}, "sites": [["Cr", "1a", 0, 0, 0], ["W", "1a", 0.5105, 0.4973, 0.0346], ["W", "1a", 0.9862, 0.9291, 0.4994], ["Te", "1a", 0.4982, 0.4286, 0.5355], ["O", "1a", 0.1021, 0.9455, 0.7916], ["O", "1a", 0.1861, 0.2337, 0.0779], ["O", "1a", 0.1977, 0.6323, 0.4842], ["O", "1a", 0.298, 0.7519, 0.082], ["O", "1a", 0.2959, 0.1294, 0.4818], ["O", "1a", 0.3933, 0.4275, 0.7869], ["O", "1a", 0.5957, 0.4238, 0.2812], ["O", "1a", 0.699, 0.7305, 0.5848], ["O", "1a", 0.7138, 0.1345, 0.976], ["O", "1a", 0.7995, 0.2264, 0.587], ["O", "1a", 0.8072, 0.6492, 0.9833], ["O", "1a", 0.8957, 0.9336, 0.2707]], "relaxed_in": "r²SCAN", "starting_structure": "a calculated one from the Alexandria database"}, "values": {"electron_mass_mₑ": 3.9, "electron_masses_by_direction_mₑ": {"at 10° from b": 2.2, "at 10° from a": 3.9, "at 7° from the normal to the ab plane": 18}, "electron_density_of_states_mass_mₑ": 5.8, "effective_density_of_conduction_states_at_300_K_per_cm3": 3.5e+20, "distance_to_the_next_conduction_band_eV": 0.19, "hole_mass_mₑ": 3.7, "hole_masses_by_direction_mₑ": {"at 6° from [110]": 2.5, "at 2° from [1−10]": 3.1, "at 6° from the normal to the ab plane": 10}, "hole_density_of_states_mass_mₑ": 3.9, "effective_density_of_valence_states_at_300_K_per_cm3": 1.9e+20, "distance_to_the_next_valence_band_eV": 0.04}, "ground_state": {"method": "r²SCAN", "program": "dft", "energy_above_hull_meV_per_atom": 55, "magnetic_order": "none"}, "notes_on_the_results": {"on_the_method": {"known_error": "We have no test on bands as narrow as its electrons' and holes', whose masses depend strongly on the functional, and whose real carriers often hop as small polarons."}}, "run_times": {"this_property": ["r²SCAN single point with band energies, 5 runs (16 atoms, 60 k-points): from 12 s (bands at 77 k-points) to 23 s (bands at 320 k-points) on 16 vCPUs (AMD EPYC), summing to 90 s.", "r²SCAN single point with band energies (16 atoms, 60 k-points, bands at 1 k-point): 21 s on 4 vCPUs (AMD EPYC).", "BoltzTraP2, band interpolation and Boltzmann transport (16 atoms, 7 bands, 475 irreducible k-points): 11 s on 4 vCPUs (AMD EPYC).", "Together these used 26 vCPU-minutes."]}}